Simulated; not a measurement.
{"subject": "Segregation of C in place of Si to the coincidence interface of B20 CoSi(001) with Ti-terminated TiN(111)", "series": ["Guests in place of Si at the coincidence interface of B20 CoSi(001) with Ti-terminated TiN(111), in which the guest changes", "C in place of Si at the interfaces of CoSi (B20), in which the other material or the faces that meet changes"], "method": "Plane-wave PAW r²SCAN, at a cutoff of 510 eV, with no spin–orbit coupling, zero-point energy or entropy. The periodic cell has 249 sites and one guest for every 1.15 nm² of the interface, 8.8 Å from its images. Its size is fixed, and its second interface, whose atoms are held, is 13.7 Å away across the CoSi. The learned potential PET-MAD proposed forms at the interface from 78 starts. r²SCAN relaxed 12 of those forms, mostly the likeliest to be lowest. The perfect crystal, in a cell of 128 sites, was searched likewise. Throughout, the perfect crystal included, the guest replaces one Si atom. It may prefer another sort of site, which isn't compared here. A guest beside a vacancy wasn't tried, and a large one may lie lower there. Nor was it tried on the sites of the TiN or inside that, where it may lie lower. Relaxations ran to 0.015 eV/Å, looser than the program's default, on 3 k-points with a Gaussian smearing of 0.25 eV. Each energy is a single point on 22 k-points, at a smearing of 0.15 eV, with a search for lower electronic states, extrapolated to no smearing. In those the program solves a few k-points and interpolates to the rest, which isn't its default, and the search's trials take a coarser mesh. The other cells' meshes are about as dense. The other methods are such single points on r²SCAN's lowest structures, scaled to their own volume of CoSi: PBEsol (480 eV, lengths × 1.0007) and RPBE (480 eV, lengths × 1.0174). Neighbours are an element's atoms up to 1.25 times as far as its nearest. A segregation energy is a form's energy less that of the guest's lowest form in the perfect crystal, so a negative one means that the interface binds it. Whether the guest would dissolve or precipitate isn't tested.", "known_errors": "In our tests on 6 cases at interfaces, twice the area moved the lowest segregation energy by 0.04 eV on average (8% of the mean size, and at most 0.11 eV), and the change in the work of separation by 0.07 eV on average (8% of the mean size, and at most 0.18 eV). Harder searches on other potentials found a form over 0.05 eV lower, in the bulk or at the interface, in none of 20 random cases, and on the faces in 4 of 20. None of those tests had a compound wire or SiO2. ", "lab_check": "Too few measurements could be compared to pass or fail our segregation energies at interfaces. Against the only one, a loosely measured enthalpy at Al's interface with Al₂O₃, r²SCAN bound the guest too weakly, by 57% of the measured size.", "clean_interface": {"method": "r²SCAN", "surface_cells_of_wire_and_partner": [6, 15], "angle_between_their_shortest_lattice_vectors_deg": 0.0, "wire_strain_percent": 0, "partner_principal_strains_percent": [1.5, -2.4], "wire_thickness_A": 13.7, "partner_thickness_A": 9.4, "wire_atoms_in_a_full_layer": 24, "wire_atoms_added_at_the_interface": 0, "wires_outer_layers": [{"atoms": 24, "spacing_from_the_partners_first_layer_A": 2.4}], "pairs_across_the_interface": {"Co-N": {"shortest_A": 3.25}, "Co-Ti": {"shortest_A": 2.31, "within_3.43_A": {"pairs_per_nm2": 25.2, "mean_A": 2.88}}, "Si-N": {"shortest_A": 3.25}, "Si-Ti": {"shortest_A": 2.39, "within_3.25_A": {"pairs_per_nm2": 22.6, "mean_A": 2.79}}}, "work_of_separation_J_m2": 3.92, "work_of_parting_one_layer_within_the_wire_J_m2": 3.14, "doubts": ["Some of these results are doubtful; see the notes after them."], "found_by": "learned potentials' searches over translations and the number of the wire's formula units, with the lowest forms relaxed in r²SCAN. The orientation and termination were chosen, and the interface was kept sharp.", "notes_on_the_results": {"doubts": ["It has an electronic state 0.20 eV a cell below the one in which it was relaxed."]}}, "doubts": ["Some of these results are doubtful; see the notes after them."], "in_the_perfect_crystal": [{"form": "in place of Si", "r²SCAN": {"site_without_the_guest": {"neighbours": "7 Co at a mean 2.35 Å and 6 Si at a mean 2.71 Å", "Voronoi_volume_A3": 10.6}, "guest_to_neighbours_A": {"Co": [2.01, 2.01, 2.01, 2.07], "Si": [2.67, 2.68, 2.68, 2.84, 2.84, 2.84]}, "guest_Voronoi_volume_A3": 9.4, "largest_move_of_the_host_A": 0.43, "guest_Bader_charge_e": -0.77}}], "at_the_interface": [{"form": "in place of Si, 1.3 Å from the plane", "such_places_per_nm2": 0.87, "r²SCAN": {"site_without_the_guest": {"neighbours": "5 Co at a mean 2.30 Å, 1 Ti at a mean 2.39 Å and 3 Si at a mean 2.56 Å", "Voronoi_volume_A3": 11.6}, "guest_off_that_site_A": 0.77, "guest_to_neighbours_A": {"Co": [1.85, 1.89, 1.92, 1.97], "Ti": [2.21], "Si": [2.46, 2.73, 2.9]}, "guest_Voronoi_volume_A3": 9.0, "largest_move_of_the_host_A": 0.36, "guest_Bader_charge_e": -1.03, "segregation_energy_eV": -2.37}}, {"form": "off its site, 0.6 Å from the plane, with one Si site left empty 1.6 Å away", "such_places_per_nm2": 0.87, "r²SCAN": {"site_without_the_guest": {"neighbours": "6 Co at a mean 2.31 Å, 5 Si at a mean 2.65 Å and 1 Ti at a mean 2.83 Å", "Voronoi_volume_A3": 10.8}, "guest_off_that_site_A": 1.62, "guest_to_neighbours_A": {"Si": [1.9], "Co": [2.0, 2.07, 2.12], "Ti": [2.12, 2.28, 2.57]}, "guest_Voronoi_volume_A3": 9.6, "largest_move_of_the_host_A": 0.31, "guest_Bader_charge_e": -1.76, "segregation_energy_eV": -2.25}}, {"form": "in place of Si, 1.2 Å from the plane", "such_places_per_nm2": 0.87, "r²SCAN": {"site_without_the_guest": {"neighbours": "5 Co at a mean 2.30 Å, 2 Ti at a mean 2.58 Å and 3 Si at a mean 2.58 Å", "Voronoi_volume_A3": 11.1}, "guest_off_that_site_A": 0.52, "guest_to_neighbours_A": {"Co": [1.84, 1.89, 2.0, 2.25], "Ti": [2.24, 2.29]}, "guest_Voronoi_volume_A3": 9.1, "largest_move_of_the_host_A": 0.37, "guest_Bader_charge_e": -1.19, "segregation_energy_eV": -2.1}}, {"form": "off its site, 0.5 Å from the plane, with one Si site left empty 1.7 Å away", "such_places_per_nm2": 0.87, "r²SCAN": {"site_without_the_guest": {"neighbours": "6 Co at a mean 2.34 Å, 5 Si at a mean 2.69 Å and 1 Ti at a mean 2.77 Å", "Voronoi_volume_A3": 11.3}, "guest_off_that_site_A": 1.68, "guest_to_neighbours_A": {"Si": [1.93], "Co": [2.09, 2.14, 2.26], "Ti": [2.12, 2.21, 2.33]}, "guest_Voronoi_volume_A3": 9.8, "largest_move_of_the_host_A": 0.31, "guest_Bader_charge_e": -1.8, "segregation_energy_eV": -2.06}}, {"form": "off its site, 0.3 Å from the plane, with one Si site left empty 2.0 Å away", "such_places_per_nm2": 0.87, "r²SCAN": {"site_without_the_guest": {"neighbours": "6 Co at a mean 2.40 Å, 5 Si at a mean 2.77 Å and 3 Ti at a mean 3.13 Å", "Voronoi_volume_A3": 12.3}, "guest_off_that_site_A": 1.96, "guest_to_neighbours_A": {"Co": [1.79, 1.89], "Ti": [2.03, 2.08, 2.33]}, "guest_Voronoi_volume_A3": 10.8, "largest_move_of_the_host_A": 0.22, "guest_Bader_charge_e": -1.36, "segregation_energy_eV": -2.0}}, {"form": "in place of Si, 0.3 Å from the plane", "such_places_per_nm2": 0.87, "r²SCAN": {"site_without_the_guest": {"neighbours": "5 Co at a mean 2.38 Å, 3 Ti at a mean 2.69 Å and 3 Si at a mean 2.63 Å", "Voronoi_volume_A3": 11.9}, "guest_off_that_site_A": 0.94, "guest_to_neighbours_A": {"Co": [1.83, 1.91], "Ti": [2.07, 2.13, 2.18]}, "guest_Voronoi_volume_A3": 10.1, "largest_move_of_the_host_A": 0.45, "guest_Bader_charge_e": -1.35, "segregation_energy_eV": -1.88}}, {"form": "off its site, 0.4 Å from the plane, with one Si site (the roomiest) left empty 1.6 Å away", "such_places_per_nm2": 0.87, "r²SCAN": {"site_without_the_guest": {"neighbours": "6 Co at a mean 2.47 Å, 5 Si at a mean 2.83 Å and 3 Ti at a mean 2.99 Å", "Voronoi_volume_A3": 12.6}, "guest_off_that_site_A": 1.57, "guest_to_neighbours_A": {"Co": [1.85, 1.85], "Ti": [2.08, 2.12], "Si": [2.47, 2.95]}, "guest_Voronoi_volume_A3": 11.3, "largest_move_of_the_host_A": 0.17, "guest_Bader_charge_e": -1.29, "segregation_energy_eV": -1.62}}, {"form": "in place of Si, 3.3 Å from the plane (the tightest site)", "such_places_per_nm2": 0.87, "r²SCAN": {"site_without_the_guest": {"neighbours": "7 Co at a mean 2.33 Å and 6 Si at a mean 2.74 Å", "Voronoi_volume_A3": 10.4}, "guest_to_neighbours_A": {"Co": [1.96, 1.96, 2.0, 2.04, 2.39], "Si": [2.6, 2.66, 2.71, 2.83, 2.94, 2.98]}, "guest_Voronoi_volume_A3": 9.2, "largest_move_of_the_host_A": 0.38, "guest_Bader_charge_e": -0.77, "segregation_energy_eV": -0.77}}], "lowest_form": {"segregation_energy_eV": {"r²SCAN": -2.37, "PBEsol": -2.24, "RPBE": -2.09}, "agreement": "The methods agree on the sign. In r²SCAN, PBEsol and RPBE the interface binds the guest. They span 0.28 eV, or 12% of the largest."}, "cohesion": {"method": "The cell is parted between its two materials by 13 Å of vacuum, with a dipole correction, and relaxed. The change in the work of separation is the guest's energy on the faces less that in its lowest form at the interface (Rice and Wang's measure), so a positive one strengthens it and a negative one embrittles it. This is ideal brittle parting, with no plasticity, and it matters only as far as the guest gathers there. r²SCAN relaxed 3 of the potential's forms on the faces. The two materials stay joined at the cell's second interface.", "lab_check": "This sort missed its lab check, of the sign of a guest's effect on adhesion. With the guest in the lowest form that counted on either face, r²SCAN (in some cases r²SCAN+rVV10) had the right sign in 12 of 13 cases where it lowers a measured adhesion, and in 6 of 11 where it raises one (3 of 11 before we found values on oxides' faces unsound, and stopped counting them). With the guest kept on the wire's face those were 9 of 13 and 9 of 11. Most of the measurements are loose, and a bare face can be far more reactive than a real one.", "doubts": ["Some of these results are doubtful; see the notes after them."], "with_the_guest_on_the_face_of_the_wire": {"form": "in place of Si, 0.4 Å beneath the outermost plane of the face of CoSi, though open to the vacuum", "r²SCAN": {"site_without_the_guest": {"neighbours": "5 Co at a mean 2.35 Å and 3 Si at a mean 2.65 Å"}, "guest_off_that_site_A": 0.58, "guest_to_neighbours_A": {"Co": [1.84, 1.95, 1.98, 1.99], "Si": [2.36, 2.88]}, "largest_move_of_the_host_A": 0.36, "guest_Bader_charge_e": -0.89, "change_in_work_function_eV": -0.01, "segregation_energy_eV": -1.46}, "change_in_work_of_separation_eV_per_guest": {"r²SCAN": 0.92, "PBEsol": 0.86, "RPBE": 0.74}, "at_this_coverage": {"r²SCAN": {"J_m2": 0.13, "percent_of_the_clean_work": 3.3}}, "agreement": "The methods agree on the sign. In r²SCAN, PBEsol and RPBE it raises the work of this parting, which isn't the easiest. They span 0.18 eV, or 20% of the largest."}, "with_the_guest_on_the_face_of_the_other_material": {"form": "1.2 Å beyond the outermost plane of the face of TiN, with one Si site left empty on the other face", "r²SCAN": {"site_without_the_guest": {"neighbours": "5 Co at a mean 2.35 Å and 3 Si at a mean 2.65 Å"}, "guest_to_neighbours_A": {"Ti": [1.98, 1.98, 1.98]}, "largest_move_of_the_host_A": 0.12, "guest_Bader_charge_e": -1.56, "change_in_work_function_eV": 0.14, "segregation_energy_eV": -1.84}, "change_in_work_of_separation_eV_per_guest": {"r²SCAN": 0.53, "PBEsol": 1.15, "RPBE": 0.47}, "at_this_coverage": {"r²SCAN": {"J_m2": 0.07, "percent_of_the_clean_work": 1.9}}, "agreement": "The methods agree on the sign. In r²SCAN, PBEsol and RPBE it raises the work of separation of the interface. They span 0.68 eV, or 59% of the largest."}, "notes_on_the_results": {"doubts": ["In r²SCAN, PBEsol and RPBE, on the faces, the cell without the guest is magnetic, and the guest can change its moments.", "The clean CoSi parts more easily within itself, so this isn't where the joint would break, and its own atoms may also gain by staying on the other face."]}}, "structure": {"about": "The lowest form at the interface, relaxed in r²SCAN, in Å, from the guest outwards. The interface is normal to z.", "cell": [[8.764, 0.0, 0.0], [-4.382, 13.147, 0.0], [-0.73, 0.115, 23.059]], "atoms": "C 0.00 0.00 0.00; Co 0.42 1.78 0.30; Co 1.79 -0.13 -0.59; Co 0.26 -1.88 0.30; Co -0.44 0.73 -1.77; Ti -0.33 -0.06 2.19; Si 0.42 -1.43 -1.96; Co -2.66 -0.13 -0.60; Si -1.78 2.03 -0.41; Si -1.80 -2.22 -0.50; Si 1.77 0.78 -2.72; Si 2.64 2.08 -0.22; Ti 2.55 -0.02 2.26; Si 2.58 -2.26 0.04; Si 0.40 2.93 -1.82; Co -1.76 -1.37 -2.76; N 1.12 -0.94 3.42; Ti 1.12 2.69 2.35; Ti 1.14 -2.76 2.35; Si -2.62 0.77 -2.68; N -0.32 1.74 3.45; Ti -1.77 2.65 2.24; Ti -1.77 -2.71 2.24; N -1.78 -0.93 3.39; Ti -3.28 -0.03 2.29; Si 3.99 -0.14 0.18; Co -0.46 -3.54 -1.82; Co 2.63 -1.38 -2.78; Si -0.46 -0.06 -4.08; Si -0.43 4.08 0.37; Si -0.49 -4.24 0.33; Co 3.87 0.84 -1.87; Co -3.89 1.98 0.32; Co -1.75 3.00 -2.68; Co 0.39 2.08 -3.98; Co 1.72 4.19 -0.41; N 2.58 1.72 3.47; Co 0.41 -2.32 -4.04; Si 1.75 -3.61 -2.60; Co 1.70 -4.47 -0.35; Co 2.61 3.02 -2.69; Ti 1.13 0.84 4.65; Co -2.65 4.19 -0.44; Ti -0.33 -1.79 4.65; N -0.32 -3.56 3.54; Ti -1.78 0.83 4.64; N -3.24 1.73 3.48; Si -2.66 -3.61 -2.64; Co 1.67 -0.11 -4.94; Co -2.68 -4.47 -0.50; Si 4.74 -1.40 -1.90; Si -4.01 2.96 -1.83; N 4.04 -0.89 3.47; Co 4.91 -2.25 0.30; Ti 4.02 -2.70 2.41; Co -0.52 5.19 -1.69; Co 3.84 -3.52 -1.73; Si -1.83 2.14 -4.85; Co -2.71 -0.11 -4.94; Ti 2.59 -1.77 4.71; Si 3.93 -0.05 -4.08; N 2.59 -3.59 3.54; Si -1.85 -2.25 -4.89; N 1.15 4.39 3.55; Ti -0.32 5.28 2.52; Si 2.55 2.14 -4.85; N -1.78 4.34 3.56; Ti -0.32 3.47 4.75; Si -0.47 4.33 -3.98; Ti -0.29 -5.36 2.50; N -0.32 -0.04 5.92; Ti -4.71 2.66 2.43; Ti -3.22 -1.79 4.65; N -3.24 -3.55 3.49; Si 2.54 -2.25 -4.89; Si 3.98 -4.41 0.38; Co -3.97 2.09 -3.98; Si 1.73 5.16 -2.54; Si -0.47 -4.45 -4.02; Si 0.39 -5.77 -1.77; Co -0.54 0.81 -6.22; Si -2.64 5.17 -2.56; Ti 2.60 -5.37 2.31; Si -4.80 4.24 0.35; Ti 2.60 3.48 4.75; Co 0.43 6.41 0.44; Si 0.33 -1.43 -6.28; N 2.60 -0.02 5.93; Co -1.77 -5.75 -2.65; Ti -3.23 5.21 2.39; Ti 1.16 -4.42 4.76; N 1.15 2.58 5.97; N 1.14 -2.66 5.95; Si -1.81 6.40 -0.04; Co 4.79 -2.31 -4.01; Co 1.65 4.28 -4.85; Ti -4.70 0.83 4.67; Ti -3.22 3.45 4.74; Ti -1.78 -4.41 4.75; N -1.77 2.58 5.97; N -3.22 -0.03 5.92; N -1.77 -2.66 5.94; Co 2.61 -5.74 -2.65; Co 1.67 -4.49 -4.89; Si 0.33 2.95 -6.22; Co -2.72 4.28 -4.85; Si 3.90 -4.43 -4.00; Co -0.55 -3.57 -6.19; Co -2.73 -4.49 -4.88; N 1.17 -6.20 3.60; Si 1.70 0.75 -7.09; N -1.78 -6.17 3.54; Ti 1.15 -0.90 7.19; Co 3.84 0.81 -6.21; Co -4.89 5.21 -1.72; N -4.69 4.39 3.59; Ti -0.31 1.70 7.21; Ti -1.74 -0.93 7.19; Co -1.82 -1.38 -7.15; Co 0.40 6.47 -3.91; Si -2.68 0.75 -7.09; Si -4.85 4.34 -3.98; Ti 4.06 -4.42 4.74; N 4.08 -2.65 5.95; Si 4.73 -5.80 -1.76; Co -4.03 6.54 0.44; Co 2.58 -1.38 -7.14; Ti 1.18 6.10 4.77; Ti 2.63 1.71 7.21; Co -1.81 2.99 -7.07; Ti -1.78 6.11 4.80; N -0.30 5.21 6.02; Si -4.04 2.95 -6.21; Si 4.72 -1.43 -6.28; Ti 5.52 -5.30 2.36; N -0.32 -5.31 6.02; N -4.70 2.59 5.98; Co -0.54 5.19 -6.13; Ti -0.31 -3.55 7.22; Co 2.56 2.98 -7.07; Ti -3.23 1.72 7.22; Si 1.70 -3.61 -7.05; Co 3.85 -3.57 -6.18; N 4.07 -6.12 3.58; Ti 4.07 -0.92 7.15; Si -1.84 6.52 -4.79; Si -2.70 -3.62 -7.06; Ti -6.15 5.25 2.33; N 2.62 -5.29 6.01; Ti 2.64 -3.54 7.21; Si 0.33 -5.81 -6.17; N 1.16 0.80 8.39; Si -0.51 -0.07 -8.52; Co -3.98 6.47 -3.92; Ti 1.16 4.35 7.29; N -3.23 5.20 6.02; N -0.30 -1.80 8.44; Co 0.36 2.07 -8.37; N -1.76 0.79 8.42; Ti -1.76 4.34 7.27; Ti -3.22 -3.53 7.22; Co 0.38 -2.31 -8.40; Si 1.69 5.14 -6.99; N 2.65 -1.76 8.37; Si -6.18 6.54 -0.20; Ti -4.71 6.08 4.77; Si -2.67 5.15 -6.98; N -0.31 3.45 8.48; N -3.21 -1.84 8.38; Co -1.82 -5.75 -7.04; Si 3.88 -0.08 -8.52; Co -4.93 5.20 -6.12; Co 2.58 -5.75 -7.05; Si -0.51 4.32 -8.42; Co 1.63 -0.12 -9.35; Co -4.00 2.07 -8.37; N 2.63 3.45 8.48; Si -0.52 -4.44 -8.41; N 1.17 -4.42 8.44; Ti 1.16 -6.16 7.27; Ti -0.29 -0.07 9.62; N -4.69 0.84 8.40; N -3.23 3.40 8.47; Si -1.86 2.15 -9.26; Ti -4.70 4.35 7.29; Si 4.71 -5.81 -6.18; N -1.75 -4.42 8.49; Ti -1.74 -6.19 7.31; N 5.55 -5.30 6.00; Si -1.92 -2.24 -9.30; Co -2.77 -0.11 -9.39; Si 2.50 2.13 -9.24; Ti 1.20 -2.60 9.46; Si 2.53 -2.26 -9.31; Co 4.75 -2.32 -8.42; Ti 1.16 2.53 9.54; Ti 2.62 -0.02 9.60; Ti -3.23 -0.10 9.45; N -6.15 5.21 6.03; Ti -1.79 2.49 9.63; Ti -1.76 -2.68 9.65; Si -6.24 6.52 -4.78; Co 1.60 4.24 -9.22; N 4.09 -4.37 8.42; Si 3.87 -4.45 -8.49; Ti 4.08 -6.19 7.23; Co 1.66 -4.49 -9.25; Co -2.75 4.28 -9.18; N 1.16 6.07 8.50; Co 0.36 6.46 -8.31; Si -4.89 4.31 -8.33; N -1.72 6.14 8.48; Co -0.55 0.88 -10.67; Ti 4.09 -2.58 9.62; Si 0.29 -1.43 -10.85; Ti -0.32 5.17 9.65; Ti -0.27 -5.28 9.72; Ti -4.68 2.53 9.71; Co -0.60 -3.57 -10.54; Ti 2.64 -5.25 9.58; Co -4.01 6.46 -8.28; Ti -3.15 5.18 9.51; Si 0.33 3.03 -10.86; Co 3.82 0.88 -10.65; Si -1.85 6.50 -9.17; N -4.67 6.10 8.54; Si 2.46 6.52 -9.13; Si 1.68 0.86 -11.44; Si -4.07 3.02 -10.65; Si -2.71 0.99 -11.45; Co -0.56 5.24 -10.58; Co 2.44 -1.44 -11.53; Co -2.57 -1.22 11.53; Co 3.80 -3.56 -10.76; Co 5.97 -4.53 -9.34; Co -1.88 3.21 -11.40; Si 0.29 -5.82 -10.55; Si 1.52 -3.70 -11.38; Si 4.68 -1.32 -11.06; Co 2.58 3.13 -11.39; Ti 5.51 -5.27 9.56; Si -2.67 -3.65 -11.46; Si 1.70 5.24 -11.26; Co -5.00 5.21 -10.37; Ti -6.14 5.23 9.75; Si -2.93 5.24 -11.22; Co -1.73 -5.81 -11.37; Co 2.39 -5.85 -11.38; Si 4.69 -5.79 -11.07"}, "notes_on_the_results": {"doubts": ["r²SCAN gives CoSi moments here that are probably that functional's error, and which have moved its values at such interfaces by up to about 30%. So the other methods are the better guide.", "In r²SCAN, at the interface, the final single point has forces of up to 0.32 eV/Å, so the form may lie somewhat lower.", "In r²SCAN, at the interface, the cell without the guest is magnetic, which may be an artefact."]}, "run_times": ["relaxations with the learned potential PET-MAD, which propose the guest's sites, 3 runs (128 to 249 atoms): 173 to 565 s each on 16 vCPUs (AMD EPYC, Intel Xeon).", "r²SCAN relaxation, 3 runs (128 atoms): 131 to 370 s each on 8 vCPUs (AMD EPYC).", "r²SCAN single point, with a search for lower electronic states, in the DFT code, 13 runs (128 to 249 atoms): 32 to 314 s each on one H200.", "r²SCAN single point, with a search for lower electronic states, in the DFT code (128 atoms): 1,124 s on 16 vCPUs (Intel Xeon).", "PBEsol stresses of the perfect crystal, for its lattice, in the DFT code (8 atoms): 11 s on 16 vCPUs (AMD EPYC).", "PBEsol single point, with a search for lower electronic states, in the DFT code (128 atoms): 203 s on 16 vCPUs (AMD EPYC).", "PBEsol single point, with a search for lower electronic states, in the DFT code, 6 runs (128 to 249 atoms): 21 to 84 s each on one H200.", "RPBE stresses of the perfect crystal, for its lattice, in the DFT code (8 atoms): 11 s on 16 vCPUs (AMD EPYC).", "RPBE single point, with a search for lower electronic states, in the DFT code (128 atoms): 367 s on 16 vCPUs (Intel Xeon).", "RPBE single point, with a search for lower electronic states, in the DFT code (128 atoms): 24 s on one H100.", "r²SCAN relaxation, 7 runs (249 atoms): 16 to 80 s each on one H200.", "r²SCAN relaxation, 13 runs (249 atoms): 272 to 675 s each on 16 vCPUs (AMD EPYC, Intel Xeon).", "RPBE single point, with a search for lower electronic states, in the DFT code, 5 runs (249 atoms): 40 to 84 s each on one H200.", "r²SCAN relaxation, in which at least one calculation stopped for want of memory: 1,022 s on 16 vCPUs (Intel Xeon)."]}